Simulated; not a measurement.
{"formula": "BaLa2CuS4", "space_group": "Cmcm", "property": "orbital make-up of the electronic states", "method": {"name": "r²SCAN+rVV10, with Löwdin's projections of the states", "program": "our DFT code", "known_error": "In our tests on 61 crystals, our DFT code and VASP agreed within 0.05 eV on a centre and 1 point on a share nine times in ten, but another choice of orbitals often changes a share by 10 to 60% of itself, and typically moves a centre by 0.1 eV, or by 0.3 for an early metal's d and 0.7 for a metal's p."}, "notes": ["Our DFT code projects the states on free atoms' orbitals, made orthogonal by Löwdin's method, and our own script averages over energy, so counts and shares are approximate.", "A shell's centre is the mean energy of the middle 80% of its filled states, over all its element's atoms, and its marks are the means around their 10% and 90% points. Its count includes its share of the bonds, so a formally empty shell has one too.", "Energies are from the Fermi level, and states are counted down to −12 eV, or −17 for Ba 5p, La 5d and S 3p. A shell may have gaps between its marks, so its centre is a mean and needn't be a level. Weight in a distant band can pull a mark far out, and the centre too.", "Densities of states are of both spins, and are converged to about 5%, except beside narrow peaks and in dips. Those at the Fermi level are averaged over about 0.1 eV, so beside a steep edge they take in its tail.", "The rest of the states lies in shells that aren't named, such as most elements' outer s, or in no orbital, as between the atoms. Most metals' empty p shells aren't projected on, so their neighbours' counts and shares take in part of that weight.", "The empty d shell of Ba is projected on for the shares, and not for the counts.", "The d shells of Ba and La are wide enough to take in part of the neighbours' states, so their weight in the filled states and at the Fermi level can be too high.", "The f shell of La is empty in the free atom, so its count is mixed in from other states, and its weight in the filled states and at the Fermi level depends much on the projection.", "These states are calculated without spin–orbit coupling, which would split Ba 5p."], "structure": {"cell": {"a": 4.104, "b": 13.8, "c": 14.123}, "sites": [["Ba", "4c", 0, 0.1081, 0.25], ["La", "8f", 0, 0.3685, 0.0575], ["Cu", "4c", 0, 0.839, 0.25], ["S", "4a", 0, 0, 0], ["S", "4c", 0, 0.4307, 0.25], ["S", "8f", 0, 0.2697, 0.6233]], "relaxed_in": "r²SCAN+rVV10", "starting_structure": "a calculated one from the Alexandria database"}, "values": {"filled_shells": {"Ba 5p": {"electrons_per_atom": 6.0, "centre_eV": -14.9, "lower_mark_eV": -15.6, "upper_mark_eV": -13.9}, "La 5d": {"electrons_per_atom": 2.0, "centre_eV": null, "lower_mark_eV": null, "upper_mark_eV": -0.5}, "La 4f": {"electrons_per_atom": 0.2, "centre_eV": -3.56, "lower_mark_eV": -5.3, "upper_mark_eV": -0.6}, "Cu 3d": {"electrons_per_atom": 9.7, "centre_eV": -3.87, "lower_mark_eV": -5.5, "upper_mark_eV": -2.8}, "S 3p": {"electrons_per_atom": 4.8, "centre_eV": -4.8, "lower_mark_eV": -6.1, "upper_mark_eV": -3.2}}, "states_at_the_fermi_level_per_eV_per_atom": 0.25, "mean_states_per_eV_per_atom_in_ranges_from_the_fermi_level": {"−1.5 to 0 eV": 0.084, "−0.3 to 0 eV": 0.15, "0 to 0.3 eV": 0.47, "0 to 1.5 eV": 1.16}, "shares_at_the_fermi_level_percent": {"La 5d": 65, "S 3p": 9, "La 4f": 9, "Ba 5d": 6, "Cu 3d": 3, "the rest": 8}, "states_at_the_fermi_level_per_eV_per_atom_of_its_element": {"Ba 5d": 0.13, "La 5d": 0.64, "La 4f": 0.086, "Cu 3d": 0.055, "S 3p": 0.045}}, "ground_state": {"method": "r²SCAN+rVV10", "program": "our DFT code", "energy_above_hull_meV_per_atom": 116, "magnetic_order": "none"}, "notes_on_the_results": {"notes": ["Part of La 5d lies far down, among the s bands, which pull its lower mark down to −12.2 eV, and can pull its centre too, which comes out at −4.79 eV, so neither is given as a value.", "Within 1.5 eV of the Fermi level the density of states, per eV and atom and averaged over about 0.1 eV, is highest (4.57) at the upper end of that range. Unaveraged, it is under 0.002, as in a gap or a very light band, from about −2.38 to −1.28 eV."]}, "run_times": {"this_property": ["Our DFT code, r²SCAN+rVV10 single point with density of states, 2 runs (16 atoms, 243 k-points, 1,445-point k-mesh for the density of states): 97 s to 2.3 min each on 16 vCPUs (Intel Xeon).", "Of these, the runs added for the analysis of the shells (methods run: r²SCAN+rVV10) used 26 vCPU-minutes.", "Of these, the runs added for the analysis of the Fermi level (methods run: r²SCAN+rVV10) used 36 vCPU-minutes.", "A calculation may also rest on runs that weren't added for it."]}}